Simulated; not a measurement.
{"formula": "PtSe2", "space_group": "P-3m1", "property": "an insulator's band gap by Slater's half-occupation idea, a semilocal stand-in for GW", "method": {"name": "the DFT-1/2 method, starting from the crystal as relaxed in r²SCAN+rVV10", "program": "VASP 6.6.1; Quantum ESPRESSO 7.5 for the free atoms' tabulated potentials", "run_in": "PBEsol-1/2", "in_general": "Ferreira, Marques and Teles's method (2008) adds to PBEsol the change in an atom's potential on losing half an electron, cut off to give the widest gap. It is self-consistent, without spin–orbit coupling. Against Tran and Blaha's measured gaps (2017), ours average 0.3 eV too wide for 32 semiconductors (at worst 1.0), and too narrow for five wide-gap oxides (0.5), seven wide-gap halides (1.0), and copper(I) oxide and halides (0.9). Quantum ESPRESSO's atomic code gives that change in the potential, and VASP the levels. Our own scripts trim the change, add it to the PAW data, choose the shells and radii, and find the band edges.", "caveats": ["Its base functional and its rule for d shells were kept here partly because the alternatives overshot measured gaps further, and this crystal may have been among those compared."]}, "caution": "Some of these results are doubtful; see the notes after them.", "structure": {"cell": {"a": 3.729, "c": 5.271}, "sites": [["Pt", "1a", 0, 0, 0], ["Se", "2d", "1/3", "2/3", 0.2464]], "relaxed_in": "r²SCAN+rVV10", "starting_structure": "a measured one from the Crystallography Open Database"}, "values": {"band_gap_in_PBEsol-1/2_in_eV": 0.48, "excess_of_the_least_direct_gap_over_the_band_gap_in_PBEsol-1/2_in_eV": 0.32}, "notes_on_the_results": {"notes": ["Band gap in PBEsol-1/2, by VASP, on the structure that r²SCAN+rVV10 gave: 0.48 eV, indirect, from Γ to a point near k = (0, 0.28, 0.3). The least direct gap is 0.80 eV, at a point near k = (0, 0.26, 0.29). The crystal's ground state gave it no gap, and this method can open one in a real semimetal too, since it overshoots most semiconductors' gaps and leaves out spin–orbit coupling. In our tests it gave two of four real semimetals about 0.6 eV. Here k is in the reciprocal axes of the conventional cell.", "In plain PBEsol, the valence top's projection on the atoms' orbitals is 98% Se p. Half an electron was taken from Se 4p.", "The radius was scanned on a coarser k-mesh, where plain PBEsol gives no gap, and its bands overlap by at least 0.41 eV. With Se 4p's potential cut off at 1.42, 1.66 and 1.94 Å, the gap is 0.28, 0.46 and 0.42 eV, so 1.75 Å was taken, at the peak of a curve through those.", "With the correction, the projection is 98% Se p at the valence top, and 64% Pt d and 26% Se p at the conduction bottom.", "Band gap in r²SCAN+rVV10 itself, by our DFT code in the ground state: none, as the valence and conduction bands overlap, by at least 0.22 eV. The valence bands' top is at Γ, and the conduction bands' bottom at a point near k = (0, 0.29, 0.3)."], "on_the_method": {"caveats": ["The crystal's ground state gave it no gap, and this method can open one in a real semimetal too, since it overshoots most semiconductors' gaps and leaves out spin–orbit coupling. In our tests it gave two of four real semimetals about 0.6 eV."]}}, "run_times": {"this_calculation": ["VASP, PBEsol-1/2 ground state and band-edge search, with the coarser runs that choose the correction (3 atoms, 450 k-points): 52 s on 16 vCPUs (Intel Xeon)."]}}